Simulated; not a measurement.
{"formula": "PbS", "space_group": "P2_1/m", "property": "Bader charges", "method": {"name": "r²SCAN+rVV10, with Bader's analysis of the density", "program": "our DFT code", "known_error": "In our tests on over 100 crystals, our DFT code's and VASP's mean charges of an element differed by 0.01 e in the median, and by about 0.3 e at most, in perchlorates, where our DFT code's match a calculation with all the electrons."}, "notes": ["Sites are numbered by element in the order of the structure's list, and are given only where an element's atoms differ by 0.05 e or more.", "A Bader charge is not an oxidation state: in a salt it's usually smaller, and in an alloy it also counts how the atoms share the space.", "Our own script averages the atoms' charges, and gives any maximum of the density on a bond between two like atoms of a non-metal or metalloid to those atoms.", "The values leave out spin–orbit coupling."], "caution": "The crystal's structure or ground state is in some doubt; see the notes after the results.", "values": {"mean_charges_e": {"Pb": 0.98, "S": -0.98}, "charges_of_unlike_sites_e": {"Pb1": 0.93, "Pb2": 1.04}, "mean_basin_volumes_Å3": {"Pb": 28.8, "S": 29.4}}, "structure": {"cell": {"a": 5.869, "b": 3.979, "c": 9.98, "beta": 88.99}, "sites": [["Pb", "2e", 0.2372, 0.25, 0.1182], ["Pb", "2e", 0.7607, 0.25, 0.394], ["S", "2e", 0.0674, 0.25, 0.8452], ["S", "2e", 0.2476, 0.25, 0.4156]], "relaxed_in": "r²SCAN+rVV10", "starting_structure": "a calculated one from the Open Quantum Materials Database"}, "ground_state": {"method": "r²SCAN+rVV10", "program": "our DFT code", "energy_above_hull_meV_per_atom": 98, "magnetic_order": "none"}, "notes_on_the_results": {"notes": ["The remaining notes are on the crystal's structure and ground state.", "The crystal lies 98 meV per atom above another structure of this formula, a measured one (COD 9013402) in space group Fm-3m.", "Spin–orbit coupling narrows the gap in r²SCAN+rVV10 little, if at all. In our tests on such compounds of Pb, Bi or Po, that gap was typically 20 to 30% narrower than HSE06's, which may itself be too wide."]}, "run_times": {"this_property": ["Our DFT code, r²SCAN+rVV10 single point with Bader charges (8 atoms, 168 k-points): 22 s on 4 vCPUs (Intel Xeon)."]}}